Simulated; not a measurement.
{"formula": "MgHfIr2", "space_group": "P4/mmm", "property": "electric field gradients and quadrupole couplings", "method": {"name": "r²SCAN", "program": "dft", "known_error": "These runs use's own PAW data, which differ from the ground state's."}, "notes": ["The gradients are for atoms at rest. Vzz is the tensor's principal value of largest size. A coupling is the size of eQVzz/h, for the isotope's tabulated quadrupole moment Q (Stone, IAEA, INDC(NDS)-0833, 2021).", "Spin–orbit coupling is left out, which can move the gradients at and beside Hf and Ir. In our tests it moved some heavy elements' by next to nothing, and Bi's in Bi₂Se₃ by over half."], "caution": "Some of these results are doubtful; see the notes after them.", "values": {"sites": {"Mg": {"Vzz_1e21_V_per_m2": -0.07, "asymmetry": 0.0, "isotope": "25Mg", "quadrupole_coupling_size_MHz": 0.332, "highest_NQR_line_MHz": 0.1}, "Hf": {"Vzz_1e21_V_per_m2": 4.36, "asymmetry": 0.0, "isotope": "177Hf", "quadrupole_coupling_size_MHz": 355, "highest_NQR_line_MHz": 76.1}, "Ir": {"Vzz_1e21_V_per_m2": -13.1, "asymmetry": 0.0, "Vzz_axis": "along c", "isotope": "191Ir", "quadrupole_coupling_size_MHz": 259, "highest_NQR_line_MHz": 130}}}, "structure": {"cell": {"a": 3.219, "c": 6.212}, "sites": [["Mg", "1a", 0, 0, 0], ["Hf", "1b", 0, 0, 0.5], ["Ir", "2h", 0.5, 0.5, 0.2491]], "relaxed_in": "r²SCAN", "starting_structure": "a calculated one from the Open Quantum Materials Database"}, "ground_state": {"method": "r²SCAN", "program": "dft", "energy_above_hull_meV_per_atom": 35, "magnetic_order": "none"}, "notes_on_the_results": {"notes": ["By Löwdin's projections in the DFT code, Ir's d orbitals hold 8.23 electrons, and dxy + dx²−y² − (dxz + dyz)/2 − dz² is −0.02, with z along the axis of Vzz. These counts move charge from anions to cations, so they compare only between sites with like neighbours, and to about 0.03 electron. A positive imbalance makes Vzz more positive, but uneven p orbitals, which aren't counted, often outweigh it.", "The gradient at Ir is less sure than the known error says.", "At Mg and Hf, a coarser mesh of k-points may change the gradient by up to a quarter, or by 0.04 × 10²¹ V/m² where it is small.", "The remaining notes are on the crystal's structure and ground state.", "The crystal lies 35 meV per atom above another structure of this formula, one from the Materials Project in space group Fm-3m."]}, "run_times": {"this_property": ["r²SCAN single point with electric field gradients (4 atoms, 15,552 k-points): 3.5 min on 4 vCPUs (Intel Xeon).", "r²SCAN single point with electric field gradients on a coarser k-mesh as a check (4 atoms, 5,832 k-points): 41 s on 4 vCPUs (Intel Xeon).", "r²SCAN single point (4 atoms, 3,150 k-points): 29 s on 4 vCPUs (Intel Xeon).", "Together these used 19 vCPU-minutes."]}}